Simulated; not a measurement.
{"formula": "Rb3SiPo3", "space_group": "C2/m", "property": "Bader charges", "method": {"name": "r²SCAN+rVV10, with Bader's analysis of the density", "program": "our DFT code", "known_error": "In our tests on over 100 crystals, our DFT code's and VASP's mean charges of an element differed by 0.01 e in the median, and by about 0.3 e at most, in perchlorates, where our DFT code's match a calculation with all the electrons."}, "notes": ["A Bader charge is not an oxidation state: in a salt it's usually smaller, and in an alloy it also counts how the atoms share the space.", "Our own script averages the atoms' charges, and gives any maximum of the density on a bond between two like atoms of a non-metal or metalloid to those atoms.", "The values leave out spin–orbit coupling.", "The remaining notes are on the crystal's structure and ground state.", "Nearly all the compounds of Po from which the hull is built are copies of like elements' compounds, so a missing competing phase is likelier than usual.", "Without spin–orbit coupling, the gap in r²SCAN+rVV10 of a compound of Pb, Bi or Po can be far wider than the real one, as it is in PbTe and Bi₂Te₃.", "With spin–orbit coupling a gap in r²SCAN+rVV10 is usually too narrow, so it needn't be nearer the real one than the gap without."], "structure": {"cell": {"a": 10.056, "b": 14.291, "c": 9.215, "beta": 115.99}, "sites": [["Rb", "4e", 0.25, 0.25, 0], ["Rb", "4h", 0, 0.1577, 0.5], ["Rb", "4i", 0.292, 0, 0.3278], ["Si", "4i", 0.3961, 0, 0.8675], ["Po", "4i", 0.1392, 0, 0.8832], ["Po", "8j", 0.0957, 0.3502, 0.2944]], "relaxed_in": "r²SCAN+rVV10", "starting_structure": "a guess, made by putting other elements into another crystal's structure, with its cell estimated from like compounds, by learned potentials and a fit to DFT's volumes"}, "values": {"mean_charges_e": {"Rb": 0.77, "Si": 0.4, "Po": -0.9}, "mean_basin_volumes_Å3": {"Rb": 31.7, "Si": 19.7, "Po": 60.2}}, "ground_state": {"method": "r²SCAN+rVV10", "program": "our DFT code", "energy_above_hull_meV_per_atom": 0, "magnetic_order": "none"}, "run_times": {"this_property": ["Our DFT code, r²SCAN+rVV10 single point with Bader charges (14 atoms, 84 k-points): 19 s on 16 vCPUs (Intel Xeon)."]}}